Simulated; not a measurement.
{"material": "ZnO with Ga on 8.33% of the cation sites and compensating vacancies on 4.17% of the cation sites, stress-free", "wanted": "its permittivity, stiffness and piezoelectric constants", "series": ["ZnO with 4 X on cation sites and 2 cation vacancies, in a cell of 48 formula units, stress-free: the element X changes", "ZnO with 2n Ga on cation sites and n cation vacancies, in a cell of 48 formula units, stress-free: the number n changes"], "method": "Plane-wave PAW DFT in our DFT code, at 0 K, in a neutral periodic cell of 48 formula units, Zn42Ga4O48, with a smooth cutoff centred at 570 eV (510 in HSE06). Structures were searched with the learned potential PET-MAD, and relaxed on the forces of r²SCAN+rVV10. The cations are in one fixed quasi-random arrangement. Vacancies and guest anions are on the lowest sites that a search of the stress-free phase found. The cell's a and c are relaxed, and it keeps its hexagonal shape. Values in r²SCAN, PBEsol, LDA and HSE06 are each relaxed again in that functional, on its own lattice. Gaps are between the last filled and the first empty level on four k-points that include Γ, after a search for lower electronic states. Optical permittivities and Born charges are by perturbation theory, on k-points that our DFT code refines. The ions' harmonic response, the stiffness and the Berry phases are by finite differences on a shifted 2×2×2 k-mesh, and in HSE06 on those four points.", "definitions": "Permittivities are relative and at fixed strain, stiffnesses are at fixed field, and piezoelectric constants are the proper ones. All are those of one domain, with no part from moving walls, hopping defects or a change of phase. Axis 3 is c, from a cation to the anion that it bonds along c, and the tensors are averaged about it. d33f = e33/C33 and e31f = e31 − e33·C13/C33 are a clamped film's, kt² = e33²/(e33² + ε₀·ε33·C33), and the sound speed is the longitudinal one at open circuit. The effective polar frequency is that at which one vibration with all the Born charges' strength would give the ions' part of the permittivity. The shifts are means along axis 3, for a field or a strain along it, and linearity is tested only there. Coordinations are Hoppe's effective ones.", "known_errors": ["Mean errors of r²SCAN+rVV10 against measurements at room temperature, with marks that were set beforehand: undoped wurtzites' stiffness, 5% on 15 values (mark 10%); undoped wurtzites' piezoelectric constants, 17% on 6 values (mark 20%); undoped wurtzites' static permittivity, 8% on 5 values (mark 15%); d33 in wurtzite alloys other than AlScN, 57% on 4 values (mark 30%), which misses; their gain in d33, 37% on 6 changes with doping (mark 50%); wurtzites' optical permittivity, 12% on 11 values (mark 10%) and 37% on 5 changes with doping (mark 50%), which misses.", "For ZnO and its alloys alone, the sizes were off by these amounts: static permittivity +12 to +18% (2 values); constants e +9 to +43% (3 values); constants d +71 to +122% (2 values); stiffness −19 to +14% (5 values); optical permittivity +13 to +20% (7 values).", "Most alloys' measured values are films' or resonators', and laboratories differ by up to about half, so that error may not all be the method's. Strained films, GaN's piezoelectric constants and hosts other than AlN, GaN and ZnO weren't checked against measurements.", "Against denser k-meshes, in three alloys, the semilocal permittivities, stiffnesses and e33 moved by 0.2% at most, and the shears' e by under 2%.", "In 8 polar cells VASP, along our DFT code's patterns of shifts, differed on average by 12.6% in the ions' part of ε33, 1.2% in e33 and 0.3% in C33.", "In 12 nitride alloys, the standard deviation between two or three quasi-random arrangements was 0 to 8% in e33, 1 to 12% in d33f and 0 to 5% in ε33."], "doubts": ["Some of these results are doubtful; see the notes after them."], "phases": {"wurtzite": {"static_permittivity_33": {"r²SCAN+rVV10": 9.94, "r²SCAN": 10.05, "PBEsol": 11.14, "LDA": 10.46, "HSE06": 9.56}, "static_permittivity_11": {"r²SCAN+rVV10": 8.69, "r²SCAN": 8.76, "PBEsol": 9.85, "LDA": 9.28, "HSE06": 8.14}, "optical_permittivity_33": {"r²SCAN+rVV10": 4.29, "r²SCAN": 4.24, "PBEsol": 5.07, "LDA": 4.9, "HSE06": 3.68}, "optical_permittivity_11": {"r²SCAN+rVV10": 4.23, "r²SCAN": 4.18, "PBEsol": 5.0, "LDA": 4.83, "HSE06": 3.63}, "e33_C_per_m2": {"r²SCAN+rVV10": 1.34, "r²SCAN": 1.27, "PBEsol": 1.23, "LDA": 1.3, "HSE06": 1.17}, "e31_C_per_m2": {"r²SCAN+rVV10": -0.65, "r²SCAN": -0.61, "PBEsol": -0.62, "LDA": -0.66, "HSE06": -0.54}, "e15_C_per_m2": {"r²SCAN+rVV10": -0.5, "r²SCAN": -0.47, "PBEsol": -0.46, "LDA": -0.5, "HSE06": -0.41}, "d33_pm_per_V": {"r²SCAN+rVV10": 13.8, "r²SCAN": 12.5, "PBEsol": 12.5, "LDA": 12.5, "HSE06": 10.7}, "d31_pm_per_V": {"r²SCAN+rVV10": -6.7, "r²SCAN": -6.0, "PBEsol": -6.2, "LDA": -6.2, "HSE06": -5.0}, "d15_pm_per_V": {"r²SCAN+rVV10": -14.1, "r²SCAN": -12.6, "PBEsol": -13.2, "LDA": -13.7, "HSE06": -9.8}, "d33f_pm_per_V": {"r²SCAN+rVV10": 6.83, "r²SCAN": 6.47, "PBEsol": 6.48, "LDA": 6.26, "HSE06": 6.0}, "e31f_C_per_m2": {"r²SCAN+rVV10": -1.35, "r²SCAN": -1.24, "PBEsol": -1.22, "LDA": -1.32, "HSE06": -1.09}, "thickness_coupling_kt2_percent": {"r²SCAN+rVV10": 9.4, "r²SCAN": 8.4, "PBEsol": 7.5, "LDA": 8.1, "HSE06": 7.7}, "C33_GPa": {"r²SCAN+rVV10": 196, "r²SCAN": 196, "PBEsol": 191, "LDA": 208, "HSE06": 195}, "C11_GPa": {"r²SCAN+rVV10": 191, "r²SCAN": 191, "PBEsol": 183, "LDA": 198, "HSE06": 195}, "C12_GPa": {"r²SCAN+rVV10": 117, "r²SCAN": 113, "PBEsol": 107, "LDA": 119, "HSE06": 107}, "C13_GPa": {"r²SCAN+rVV10": 102, "r²SCAN": 98, "PBEsol": 94, "LDA": 105, "HSE06": 91}, "C44_GPa": {"r²SCAN+rVV10": 36, "r²SCAN": 37, "PBEsol": 35, "LDA": 37, "HSE06": 42}, "sound_speed_along_c_km_per_s": {"r²SCAN+rVV10": 6.19, "r²SCAN": 6.19, "PBEsol": 6.07, "LDA": 6.25, "HSE06": 6.2}, "gap_eV": {"r²SCAN+rVV10": 1.05, "r²SCAN": 1.07, "PBEsol": 0.55, "LDA": 0.64, "HSE06": 2.26}, "lattice_constants_A": {"r²SCAN+rVV10": [3.226, 5.172], "r²SCAN": [3.236, 5.19], "PBEsol": [3.23, 5.193], "LDA": [3.189, 5.133], "HSE06": [3.251, 5.202]}, "what_explains_them_in_r²SCAN+rVV10": {"c_over_a": 1.604, "mean_u": 0.3817, "least_and_most_buckling_of_a_column_A": [0.45, 0.69], "volume_per_cation_site_A3": 23.3, "density_g_per_cm3": 5.631, "by_element": {"Zn": {"coordination": 4.0, "bond_A": 1.964, "bader_charge_e": 1.29, "born_charge_11_33_e": [2.08, 2.12], "shift_against_O_pm_per_MV_per_cm": 0.36, "shift_against_O_pm_per_percent_of_strain": 1.41}, "Ga": {"coordination": 3.9, "bond_A": 1.854, "bader_charge_e": 1.91, "born_charge_11_33_e": [2.72, 2.88], "shift_against_O_pm_per_MV_per_cm": 0.36, "shift_against_O_pm_per_percent_of_strain": 0.9}, "O": {"coordination": 3.8, "bond_A": 1.951, "bader_charge_e": -1.29, "born_charge_11_33_e": [-2.05, -2.09]}}, "vacancies'_and_guest_anions'_sites": [{"what": "cation vacancy", "bonded_sites": ["O", "O", "O", "O"], "nearest_dopant_A": 3.2, "nearest_vacancy_A": 5.6}, {"what": "cation vacancy", "bonded_sites": ["O", "O", "O", "O"], "nearest_dopant_A": 3.2, "nearest_vacancy_A": 5.6}], "effective_polar_frequency_11_33_per_cm": [396, 360], "ions'_part_of_the_permittivity_33": {"linear": 5.65, "between fields of ±1 MV/cm": 5.65}, "with_the_ions_clamped": {"e33_C_per_m2": -0.64, "C33_GPa": 310}, "ions'_part_of_e33_C_per_m2": {"linear": 1.97, "between strains of ±0.5%": 1.97}}}}, "changes": {"from": "ZnO, stress-free", "the wurtzite phase's static permittivity along c": {"r²SCAN+rVV10": 0.42, "r²SCAN": 0.4, "PBEsol": 0.28, "LDA": 0.35, "HSE06": 0.52, "methods_agree_on_the_sign": "yes"}, "the wurtzite phase's e33, in C/m²": {"r²SCAN+rVV10": 0.01, "r²SCAN": 0.01, "PBEsol": -0.02, "LDA": -0.02, "HSE06": 0.01, "methods_agree_on_the_sign": "too close to tell"}, "the wurtzite phase's d33 with its plane clamped, in pm/V": {"r²SCAN+rVV10": 0.88, "r²SCAN": 0.76, "PBEsol": 0.73, "LDA": 0.75, "HSE06": 0.7, "methods_agree_on_the_sign": "yes"}, "the wurtzite phase's thickness coupling kt², in %": {"r²SCAN+rVV10": 0.8, "r²SCAN": 0.6, "PBEsol": 0.6, "LDA": 0.6, "HSE06": 0.6, "methods_agree_on_the_sign": "yes"}, "the wurtzite phase's C33, in GPa": {"r²SCAN+rVV10": -27, "r²SCAN": -25, "PBEsol": -26, "LDA": -31, "HSE06": -24, "methods_agree_on_the_sign": "yes"}}, "r²SCAN+rVV10_structure_of_the_wurtzite_phase": {"cell_A": [[9.677, 0.0, 0.0], [0.0, 11.174, 0.0], [0.0, 0.0, 10.345]], "fractional_positions": {"Zn": "0.0004 0.0001 0.0009; 0.1675 0.2487 0.0020; 0.9986 0.1680 0.2515; 0.1684 0.4164 0.2513; 0.9978 0.0029 0.4983; 0.1692 0.2477 0.5008; 0.9994 0.1655 0.7502; 0.1634 0.4144 0.7520; 0.0005 0.4996 0.0035; 0.1676 0.7513 0.0022; 0.0015 0.6685 0.2537; 0.1682 0.9189 0.2511; 0.9999 0.5034 0.4995; 0.1686 0.7504 0.5030; 0.9991 0.6673 0.7537; 0.1667 0.9169 0.7498; 0.3345 0.0006 0.9999; 0.5003 0.2479 0.9924; 0.3388 0.1669 0.2532; 0.4991 0.4105 0.2571; 0.3346 0.1676 0.7450; 0.3321 0.5007 0.0037; 0.5003 0.7508 0.9916; 0.3363 0.6670 0.2560; 0.5011 0.9149 0.2535; 0.3341 0.6705 0.7492; 0.5021 0.9124 0.7429; 0.6658 0.0010 0.9970; 0.8328 0.2486 0.9993; 0.6636 0.1662 0.2545; 0.8339 0.4151 0.2532; 0.6619 0.0012 0.4973; 0.8277 0.2483 0.4995; 0.6659 0.1672 0.7419; 0.8358 0.4157 0.7505; 0.6676 0.4999 0.9995; 0.8332 0.7510 0.9985; 0.8305 0.9192 0.2517; 0.6650 0.4989 0.4978; 0.8286 0.7506 0.5013; 0.6643 0.6689 0.7478; 0.8325 0.9168 0.7485", "Ga": "0.3371 0.0007 0.4965; 0.5014 0.4145 0.7464; 0.3365 0.5011 0.4978; 0.6664 0.6654 0.2530", "O": "0.9996 0.9990 0.1920; 0.1681 0.2505 0.1921; 0.0007 0.1690 0.4408; 0.1750 0.4189 0.4469; 0.0007 0.9993 0.6894; 0.1659 0.2504 0.6913; 0.0009 0.1665 0.9409; 0.1674 0.4167 0.9407; 0.0008 0.5008 0.1944; 0.1686 0.7512 0.1931; 0.0002 0.6696 0.4424; 0.1737 0.9189 0.4452; 0.0012 0.5011 0.6910; 0.1653 0.7492 0.6934; 0.0006 0.6664 0.9444; 0.1672 0.9170 0.9393; 0.3349 0.9985 0.1890; 0.5007 0.2516 0.1826; 0.3181 0.1529 0.4374; 0.4930 0.4298 0.4417; 0.3330 0.0006 0.6794; 0.4994 0.2574 0.7096; 0.3314 0.1659 0.9373; 0.4989 0.4209 0.9292; 0.3356 0.4992 0.1915; 0.5092 0.7439 0.1900; 0.3163 0.6528 0.4406; 0.4916 0.9266 0.4388; 0.3407 0.4945 0.6844; 0.4992 0.7472 0.7064; 0.3313 0.6650 0.9421; 0.4990 0.9179 0.9376; 0.6653 0.9981 0.1867; 0.8324 0.2517 0.1886; 0.6773 0.1607 0.4360; 0.8359 0.4171 0.4429; 0.6670 0.0001 0.6897; 0.8353 0.2512 0.6914; 0.6683 0.1669 0.9365; 0.8337 0.4174 0.9411; 0.6654 0.5058 0.1916; 0.8252 0.7459 0.1920; 0.6824 0.6577 0.4266; 0.8347 0.9153 0.4407; 0.6599 0.4952 0.6932; 0.8333 0.7481 0.6917; 0.6688 0.6650 0.9420; 0.8345 0.9165 0.9399"}}, "notes_on_the_results": {"doubts": ["In PBEsol the wurtzite phase's gap is under 0.6 eV, where a functional's error in the gap can weigh heavily on the responses."]}, "run_times": ["one phase's search with PET-MAD, and its r²SCAN+rVV10 relaxations in our DFT code, 2 runs (94 atoms): 656 to 1,105 s each on 8 vCPUs (Intel Xeon).", "r²SCAN+rVV10 relaxations and responses to fields and strains, for 1 phase, in our DFT code (94 atoms): 6,894 s on 16 vCPUs (Intel Xeon).", "the phases relaxed again in r²SCAN, in our DFT code, with steps from PET-MAD (94 atoms): 68 s on 8 vCPUs (Intel Xeon).", "r²SCAN relaxations and responses to fields and strains, for 1 phase, in our DFT code (94 atoms): 5,134 s on 16 vCPUs (Intel Xeon).", "the phases relaxed again in PBEsol, in our DFT code, with steps from PET-MAD (94 atoms): 40 s on 8 vCPUs (Intel Xeon).", "PBEsol relaxations and responses to fields and strains, for 1 phase, in our DFT code (94 atoms): 3,542 s on 16 vCPUs (Intel Xeon).", "the phases relaxed again in LDA, in our DFT code, with steps from PET-MAD (94 atoms): 76 s on 8 vCPUs (Intel Xeon).", "LDA relaxations and responses to fields and strains, for 1 phase, in our DFT code (94 atoms): 1,945 s on 16 vCPUs (AMD EPYC).", "HSE06 relaxations and responses to fields and strains, for 1 phase, in our DFT code (94 atoms): 10,424 s on 16 vCPUs (Intel Xeon)."]}